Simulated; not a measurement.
{"title": "On bare rutile SnO₂(110), WCl₆ converts the oxide: one Sn atom leaves with Cl ligands, and the rest of the reagent stays", "sort": "conversion", "process": "A model of a step in thermal atomic layer etching. Materials and reagents are varied systematically, so this pair needn't be a known or workable etch.", "surface": "bare rutile SnO₂(110). The reacting atom is one of the top Sn atoms, chosen for its low coordination. It starts with 5 O as neighbours.", "notation": "Each energy is that of its equation's right side less the left, so it's negative where energy is released. What isn't in square brackets is a gas.", "series": [{"series": "On oxides, WCl₆ converts the oxide: a metal atom leaves with Cl ligands, and the rest of the reagent stays", "what_changes": "the surface", "here": "bare rutile SnO₂(110)"}, {"series": "On the (110) face of a rutile dioxide, WCl₆ converts the oxide: a metal atom leaves with Cl ligands, and the rest of the reagent stays", "what_changes": "the compound", "here": "SnO₂"}, {"series": "On bare rutile SnO₂(110), a reagent converts the oxide: one Sn atom leaves with Cl ligands, and the rest of the reagent stays", "what_changes": "the reagent", "here": "WCl₆"}], "method": {"slab": "The slab was cut from the bulk crystal, with 4 trilayers, of which the lowest 2 are held. Its back is bare and relaxed. For this record DFT relaxed all but the 72 held atoms of the slab's 144 (Sn₄₈O₉₆), in a periodic cell of 11.71 by 11.71 Å at 70° (1.29 nm²) that is 32.5 Å high.", "dft": "Plane-wave PAW DFT in our DFT code, with a cutoff of 570 eV (around which the plane waves fade out), the Γ point alone, Gaussian smearing of 0.02 eV and a dipole correction. Each gas is one molecule in a box, at the same cutoff. Structures were converged on r²SCAN+rVV10's own forces, to 0.03 eV/Å unless a doubt says otherwise, by our optimiser, in which a learned potential only chooses the next point. Each energy is then a single point with a search for lower electronic states, magnetic ones included. The values in HSE06-D3(BJ), rev-vdW-DF2, RPBE and ωB97M-V are such single points on r²SCAN+rVV10's structures, and not those methods' own minima or saddles. RPBE has no dispersion term, so can put a state that dispersion binds, as it does a large adsorbed molecule, far too high.", "search": "Each changed surface was searched with the potential PET-MAD-S 1.6, learned from r²SCAN without spin, with D3(BJ) added, in 480 relaxations from random starts, short hot dynamics, ligands placed anew and hops of anions. Only forms in which every ligand is whole and bonded to some metal atom or the new centre, and no other metal atom has moved by over 1.6 Å, were counted. Those counts include a deeper search, from new starts and with more moves of anions, for the surface with 1 W in place of its Sn atom, and 2 Cl adsorbed. Molecules' shapes and spins were searched with the learned potential OrbMol-v2. DFT relaxed the lowest one or few of each, and its own lowest is given. A lower form may exist."}, "known_errors": ["This sort of step hasn't been checked against measurements on surfaces.", "A search with twice the effort and another seed led DFT to a form of one of the changed surfaces over 0.1 eV lower in 11 of 46 repeated cases (by up to 1.33 eV). Those repeats were made without any deeper search. On halides, slabs with 1.5 to 2.1 times the atoms changed 12 cases' energies by 0.076 eV on average (2.1% of their mean size), and by at most 0.22. VASP, on the same structures and where it found the same total moments, changed 26 cases' energies by 0.035 eV on average (1.3% of their mean size), and by at most 0.18. A finer k-mesh changed 24 cases' energies by 0.007 eV on average (0.2% of their mean size), and by at most 0.08.", "With two or more ligands on the atom, one search alone can miss a far lower form. ", "Molecules and crystals passed our check of the changes between like cases, against measured or tabulated enthalpies, which include the vibrations that these energies lack. r²SCAN+rVV10's mean errors, with their shares of the enthalpies' mean size, were 0.17 eV (5%) for 19 sublimations of halides, 0.10 eV (9%) for 13 gaseous dimers and adducts, 0.31 eV (33%) for 9 gas reactions that each exchange two to four F for Cl (half of it from InF₃ alone) and 0.33 eV (35%) for 4 reactions that form gaseous acetylacetonates. In the first two groups its values mostly lie above the enthalpies. On r²SCAN+rVV10's structures the four shares were 4, 8, 50 and 52% in HSE06-D3(BJ); 11, 10, 39 and 46% in rev-vdW-DF2; 43, 42, 41 and 53% in RPBE; 4, 5, 35 and 24% in ωB97M-V.", "Energies are electronic ones, extrapolated to no smearing, with no zero-point, thermal or entropy terms and no spin–orbit coupling. They hold for this slab and coverage, and the slab's size wasn't varied for this case.", "These are differences between minima. No barrier was calculated, nor any decomposition of the ligands, and each gas is the one written molecule, though some would condense or form larger ones.", "A conversion counts from the free reagent and the bare surface, so it includes the binding of all that stays. The merely adsorbed reagent may lie far lower, so a negative value doesn't show that the oxide is etched."], "doubts": ["Binding on this face changes with the number of layers. On the bare slab, split water is bound about 0.1 eV (6%) more weakly than with five or six."], "values": [{"quantity": "energy of the conversion", "definition": "[the starting surface] + WCl₆ → [the surface with 1 W in place of its Sn atom, and 2 Cl adsorbed] + SnCl₄", "eV": {"r²SCAN+rVV10": -3.14, "HSE06-D3(BJ)": -3.51, "rev-vdW-DF2": -2.81, "RPBE": -2.47, "ωB97M-V": -3.96}, "agreement": "The 4 methods with dispersion agree on the sign, and span 1.15 eV, or 37% of r²SCAN+rVV10's value. RPBE, without dispersion, has the same sign as r²SCAN+rVV10."}], "notes": ["In the converted surface, 1 of the surface's own O has changed site. That state's energy includes this, on which the methods can differ much."], "states": {"about": "All of these are r²SCAN+rVV10's, unless a key names another method. An atom's number is its place in the cell, and a bonded neighbour is any atom within about 1.3 times the sum of the covalent radii. A slab's gap and edges are those of the whole thin slab at its k-points, surface states and underside included, so they aren't the material's own. Where a molecule has no bound empty level, its LUMO is a state of its box. The dipole is the whole cell's, and is positive where its positive end is on top. Numbers differ from state to state. Positions are those of the reacting atom, its ligands and their bonded neighbours, or of the atoms around a vacancy, with the vacuum along +z.", "each": [{"state": "the starting surface", "formula": "Sn₄₈O₉₆", "bonded_neighbours_Å": {"Sn116": "O104 1.98, O127 2.05, O128 2.05, O134 2.05, O133 2.05"}, "bonds_that_tie_it_to_the_surface_Å": {"Sn116": [1.98, 2.05, 2.05, 2.05, 2.05]}, "bader_charges_e": {"Sn116": 2.53}, "gap_eV": {"r²SCAN+rVV10": 1.44, "HSE06-D3(BJ)": 2.43}, "band_edges_from_the_vacuum_eV": {"r²SCAN+rVV10": {"highest_filled": -7.84, "lowest_empty": -6.4}, "HSE06-D3(BJ)": {"highest_filled": -8.65, "lowest_empty": -6.22}}, "dipole_e_Å": -0.02, "positions_Å": "O104 12.41 4.58 15.33; Sn116 12.40 4.58 17.31; O127 10.38 4.69 17.60; O128 13.00 6.52 17.60; O133 11.81 2.64 17.60; O134 14.43 4.48 17.60"}, {"state": "WCl₆", "formula": "WCl₆", "bonded_neighbours_Å": {"W1": "Cl2 2.29, Cl6 2.29, Cl4 2.29, Cl7 2.29, Cl5 2.29, Cl3 2.29"}, "bader_charges_e": {"W1": 2.55, "Cl7": -0.42}}, {"state": "the surface with 1 W in place of its Sn atom, and 2 Cl adsorbed", "formula": "Sn₄₇WO₉₆Cl₂", "other_starts_relaxed_by_dft_lie_higher_by_eV": [0.92, 1.11, 1.31, 1.34], "bonded_neighbours_Å": {"W144": "O127 1.69, O132 1.89, O126 1.94, O133 1.98, O142 2.09, O104 2.23"}, "bonds_that_tie_it_to_the_surface_Å": {"W144": [1.89, 1.94, 1.98, 2.09, 2.23]}, "ligands'_bonds_to_metal_atoms_Å": ["Cl: Cl145–Sn115 2.32", "Cl: Cl146–Sn123 2.52, Cl146–Sn124 2.52"], "bader_charges_e": {"W144": 3.08, "Cl145": -0.51, "Cl146": -0.56, "sum over the ligands": -1.07}, "gap_eV": {"r²SCAN+rVV10": 1.42, "HSE06-D3(BJ)": 2.35}, "band_edges_from_the_vacuum_eV": {"r²SCAN+rVV10": {"highest_filled": -7.99, "lowest_empty": -6.57}, "HSE06-D3(BJ)": {"highest_filled": -8.73, "lowest_empty": -6.37}}, "dipole_e_Å": -0.16, "positions_Å": "O104 12.44 4.60 15.41; Sn115 9.74 2.74 17.50; Sn123 9.09 6.35 17.56; Sn124 11.89 8.29 17.58; O126 10.51 4.83 17.38; O127 12.43 4.57 19.32; O132 11.91 2.71 17.36; O133 14.38 4.49 17.42; O142 12.96 6.51 17.45; W144 12.41 4.50 17.64; Cl145 9.83 2.82 19.81; Cl146 10.47 7.32 19.43"}, {"state": "SnCl₄", "formula": "SnCl₄", "bonded_neighbours_Å": {"Sn1": "Cl5 2.30, Cl4 2.30, Cl2 2.30, Cl3 2.30"}, "bader_charges_e": {"Sn1": 2.08, "Cl2": -0.52, "Cl3": -0.52, "Cl4": -0.52, "Cl5": -0.52}, "homo_lumo_gap_eV": {"r²SCAN+rVV10": 4.75, "HSE06-D3(BJ)": 5.72}, "positions_Å": "Sn1 7.69 7.36 7.66; Cl2 6.17 6.39 6.24; Cl3 7.32 9.62 7.75; Cl4 7.46 6.47 9.76; Cl5 9.82 6.96 6.89"}]}, "run_times": ["r²SCAN+rVV10 relaxation in our DFT code, with the learned potential PET-MAD choosing the steps, 6 runs (144 to 146 atoms): 56 to 132 s each on 16 vCPUs (AMD EPYC, Intel Xeon).", "r²SCAN+rVV10 single point in our DFT code, with a search for lower electronic states, 6 runs (144 to 146 atoms): 75 to 557 s each on 16 vCPUs (AMD EPYC, Intel Xeon).", "search for low forms with the learned potential PET-MAD and D3(BJ), 4 runs (146 to 147 atoms): 1,704 to 3,994 s each on 16 vCPUs (AMD EPYC, Intel Xeon).", "search for low forms with the learned potential PET-MAD and D3(BJ) (144 atoms): 1,638 s on 32 vCPUs (Intel Xeon).", "rev-vdW-DF2 single point in our DFT code, with a search for lower electronic states, 2 runs (144 to 146 atoms): 55 to 153 s each on 16 vCPUs (AMD EPYC).", "RPBE single point in our DFT code, with a search for lower electronic states, 2 runs (144 to 146 atoms): 53 to 106 s each on 16 vCPUs (AMD EPYC, Intel Xeon).", "HSE06-D3(BJ) single point in our DFT code, with a search for lower electronic states (144 atoms): 14 s on one H200.", "ωB97M-V single point in our DFT code, with a search for lower electronic states (144 atoms): 31 s on one H200.", "search for a molecule's low forms with the learned potential OrbMol-v2, 2 runs (5 to 7 atoms): 13 to 17 s each on 8 vCPUs (AMD EPYC, Intel Xeon).", "r²SCAN+rVV10 relaxation of a molecule in our DFT code, with the learned potential OrbMol-v2 choosing the steps, 2 runs (5 to 7 atoms): 18 to 20 s each on 16 vCPUs (AMD EPYC).", "r²SCAN+rVV10 single point of a molecule in our DFT code, with a search for lower electronic states, 2 runs (5 to 7 atoms): 30 to 52 s each on 8 vCPUs (AMD EPYC).", "rev-vdW-DF2 single point of a molecule in our DFT code, with a search for lower electronic states, 2 runs (5 to 7 atoms): 20 to 26 s each on 8 vCPUs (AMD EPYC).", "RPBE single point of a molecule in our DFT code, with a search for lower electronic states, 2 runs (5 to 7 atoms): 12 s each on 8 vCPUs (AMD EPYC).", "HSE06-D3(BJ) single point of a molecule in our DFT code, with a search for lower electronic states, 2 runs (5 to 7 atoms): 8 to 11 s each on one H200.", "ωB97M-V single point of a molecule in our DFT code, with a search for lower electronic states, 2 runs (5 to 7 atoms): 11 to 18 s each on one H200.", "HSE06-D3(BJ) single point in our DFT code, with a search for lower electronic states (146 atoms): 22 s on one H100.", "ωB97M-V single point in our DFT code, with a search for lower electronic states (146 atoms): 51 s on one H100."]}